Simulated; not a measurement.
{"formula": "Sc6NiTe2", "space_group": "P-62m", "property": "magnetic moments under pressure", "method": {"name": "r²SCAN, from cells of slightly less and more volume with the shape and atoms relaxed, at 0 K", "program": "dft", "known_error": "In our tests of r²SCAN on three strongly magnetic metals, the net moment's fall with pressure was within 12% of the measured one in two of them, but three times too small in YFe₂, and in 29 crystals whose d ln m/d ln V was 1 or more, another meta-GGA found no magnetic order in half, and typically differed by a factor of two in the rest."}, "notes": ["The values leave out spin–orbit coupling."], "caution": "The crystal's structure or ground state is in some doubt; see the notes after the results.", "values": {"log_moment_slope_with_log_volume": 0.38, "hydrostatic_bulk_modulus_GPa": 77.2}, "structure": {"cell": {"a": 7.75, "c": 3.747}, "sites": [["Sc", "3f", 0.3918, 0, 0], ["Sc", "3g", 0.7632, 0, 0.5], ["Ni", "1a", 0, 0, 0], ["Te", "2d", "1/3", "2/3", 0.5]], "relaxed_in": "r²SCAN", "starting_structure": "a calculated one from the Materials Project"}, "ground_state": {"method": "r²SCAN", "program": "dft", "energy_above_hull_meV_per_atom": 0, "magnetic_order": "ferromagnetic", "kind_of_order_is_decided_in_this_method": false}, "notes_on_the_results": {"notes": ["With 2% less and more volume (steps of 0.02 in ln V), and the shape and atoms relaxed, in the same magnetic order, the pressure changes by +1.61 and −1.48 GPa, which is a bulk modulus of 77.2 GPa. Each 1% of volume changes a by 0.31% and c by 0.38%.", "The integral of the spin density's size, which is 0.09 μB per atom, changes by −0.78% when squeezed and by +0.74% when stretched, so d ln m/d ln V is 0.38. The net moment changes by −0.008 and +0.008 μB per formula unit.", "The remaining notes are on the crystal's structure and ground state.", "The magnetic order is undecided, since the lowest states are too close to rank with confidence. DFT often gives a metal weak moments that the real one lacks, so this one's may not be real."]}, "run_times": {"this_property": ["r²SCAN relaxation in a fixed cell, 5 runs (9 atoms, 637 k-points, spin-polarised): from 33 s (1 step) to 68 s (4 steps) on 16 vCPUs (AMD EPYC), summing to 3.8 min."]}}